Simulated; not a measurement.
{"formula": "BiGa2S4", "space_group": "P4/nnc", "property": "point defect", "of": {"defect": "Br on S's site"}, "method": {"name": "DD-RSH-CAM supercell at one k-point, with the atoms held where r²SCAN left them after a search in PBEsol, and corrected for its size", "program": "VASP 6.6.1, with our DFT code for the band gap and the permittivities, and pydefect 0.10.1 for the correction", "known_error": "Seventeen donors' levels were 0.19 eV from measured ones on average, but the six deeper than 0.1 eV were 0.4 off and the worst 1.7."}, "notes": ["Charges from +1 to −3 were calculated, in a supercell of 56 atoms whose images lie 10.7 Å apart. There, at one mean-value k-point, away from Γ, VASP relaxed 18 defect structures with PBEsol, and then, with r²SCAN, the best at each charge that the defect held. A relaxation stops, often at its first step in the second functional, once it is predicted to gain under 4 meV more in the first or 8 meV in the second, and that gain is counted. One that runs out of steps may have up to 50 meV left. The size correction (after Kumagai and Oba) uses a static permittivity of 9.1 to 17.3 by axis.", "VASP then ran DD-RSH-CAM on six of the defect's structures and on the perfect cell, with the atoms held. Those are the states that were stable in r²SCAN or might become so, and the hybrid hasn't tested any other charge. The valence-band top is the perfect cell's highest level, moved by r²SCAN's step from its k-point to the true top, and the gap of 3.7 eV is DD-RSH-CAM's by our DFT code. These values leave out spin–orbit coupling, which narrows the ground state's gap by 0.84 eV. DD-RSH-CAM's share of exact exchange falls from 100% at short range to 16% at long range, which is the inverse of the crystal's electronic permittivity, and is half way between at 0.4 Å.", "Only the nearest neighbours are listed, so longer bonds may be left out.", "The remaining notes are on the crystal's structure and ground state.", "Without spin–orbit coupling, the gap in r²SCAN of a compound of Pb, Bi or Po can be far wider than the real one, as it is in PbTe and Bi₂Te₃.", "With spin–orbit coupling a gap in r²SCAN is usually too narrow, so it needn't be nearer the real one than the gap without."], "caution": "Some of these results are doubtful; see the notes after them.", "structure": {"origin_choice": 2, "cell": {"a": 7.594, "c": 12.113}, "sites": [["Bi", "4e", 0.25, 0.25, 0.1201], ["Ga", "4c", 0.25, 0.75, 0.75], ["Ga", "4d", 0.25, 0.75, 0], ["S", "16k", 0.0891, 0.5903, 0.6252]], "relaxed_in": "r²SCAN", "starting_structure": "a calculated one from the Materials Project"}, "values": {"host_band_gap_eV": 3.66, "stable_charges": null, "transition_levels": [{"charges": "+1/-1", "above_valence_band_eV": 2.57, "below_conduction_band_eV": 1.09}, {"charges": "-1/-3", "above_valence_band_eV": null, "below_conduction_band_eV": null}]}, "ground_state": {"method": "r²SCAN", "program": "our DFT code", "energy_above_hull_meV_per_atom": 0, "magnetic_order": "none"}, "notes_on_the_results": {"notes": ["The study in r²SCAN has these doubts. At a charge of −3, but for the move of the conduction-band bottom to HSE06's, electrons are bound hardly more deeply than in the perfect crystal, if at all, and may lie on the host. So that charge isn't counted. Whether a charge more negative than −1 is stable isn't known, since that turns on an energy that this method can't give. The hybrid ran only on its structures, so a level beside a charge of −3 isn't settled here either.", "As the Fermi level rises through the gap, the defect's charge seems to go from +1 to −1, then −3. (+1/−1) lies 2.57 eV above the valence-band top and 1.09 eV below the conduction-band bottom. It takes more than one electron at once (negative U), and there the charge 0 lies 0.31 eV higher. (−1/−3) isn't settled, and came out 3.04 eV above the valence-band top and 0.63 eV below the conduction-band bottom. It takes more than one electron at once (negative U), and there the charge −2 lies 0.19 eV higher.", "Counting from the valence-band top, the study from r²SCAN's energies, in HSE06's gap of 3.3 eV, has (+1/−1) at 2.27 eV; (−1/−3) at 2.74 eV. That puts (+1/−1) 1.02 eV and (−1/−3) 0.56 eV below HSE06's conduction-band bottom. Not all of that study's levels are settled.", "At a charge of +1, it has 2 Ga at 2.51 to 2.54 Å, where S had 2 Ga at 2.29 Å. At a charge of −1, it has 1 Ga at 2.45 Å, where S had 2 Ga at 2.29 Å (of which 1 Ga is now 3.08 Å away), and lies 1.1 Å off the site, and one Bi atom has moved 0.8 Å towards the defect's site. At a charge of −3, it has 2 Bi at 2.96 to 3.28 Å, 4 S at 3.20 to 3.55 Å and 3 Ga at 3.21 to 3.60 Å, where S had 2 Ga at 2.29 Å, 1 Bi at 2.85 Å and 2 S at 3.59 Å, and lies 1.6 Å off the site, and one Bi atom has moved 1.3 Å towards the defect's site."]}, "run_times": {"this_property": ["Our DFT code, r²SCAN DFPT permittivity and Born charges with their ground state (28 atoms, 18 k-points, further k-points of its own for the field's response): 43 s on 16 vCPUs (AMD EPYC).", "Our DFT code, RPA@r²SCAN dielectric matrix at one q-point with its ground state (28 atoms, 1 k-point, 2,914 empty bands, 100 eV screening cutoff): 1.9 min on 16 vCPUs (AMD EPYC).", "Our DFT code, DD-RSH-CAM single point (28 atoms, 18 k-points): 2.0 min on 32 vCPUs (AMD EPYC).", "Our DFT code, DD-RSH-CAM's screened stand-in single point with band energies (28 atoms, 18 k-points, bands at 4 k-points): 3.9 min on 32 vCPUs (AMD EPYC).", "Our DFT code, r²SCAN single point (28 atoms, 18 k-points): 13 s on 4 vCPUs (Intel Xeon 6975P-C).", "Our DFT code, HSE06 single point with band energies (28 atoms, 18 k-points, bands at 4 k-points): 2.9 min on 32 vCPUs (AMD EPYC).", "Our DFT code, r²SCAN single point with band energies (28 atoms, 32 k-points, bands at 4 k-points): 20 s on 4 vCPUs (Intel Xeon 6975P-C).", "Our DFT code, r²SCAN DFPT Γ-point phonons, permittivity and Born charges with their ground state (28 atoms, 18 k-points, further k-points of its own for the field's response): 98 s on 16 vCPUs (AMD EPYC).", "pydefect, finite-size charge corrections, 42 runs: 2 to 5 s each on 4 vCPUs, summing to 1.9 min.", "Its runs, timed or not, include those on the perfect crystal, and the semilocal search for the defect's structures."]}}